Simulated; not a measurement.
{"formula": "Ca(BF4)2", "space_group": "C2/m", "property": "Seebeck coefficient against doping and temperature", "of": {"carriers": "holes"}, "method": {"name": "Boltzmann equation at a constant relaxation time, on r²SCAN's bands with spin–orbit coupling", "program": "The DFT code and BoltzTraP2 26.3.1", "known_error": "In our only tests with gaps over 1 eV in r²SCAN, on three oxides and TiCoSb, whose gaps reach 2.2 eV, it fell short of all 14 measured coefficients, typically by a third."}, "notes": ["BoltzTraP2 interpolated the bands from 124 k-points that symmetry leaves distinct, and misses further points near the edges by about 1 meV.", "Each mass is that of one parabolic band with as many holes and the same conductivity or Seebeck coefficient.", "The values without an axis are for grains of all orientations side by side. In so low a symmetry the axes are the conductivity's principal ones, which are found anew at each doping and temperature.", "While one sign of carrier conducts, the coefficient depends on how the relaxation time changes with energy, and not on its length. The second set of values has scattering in proportion to the density of states, which in doped crystals missed measurements by more, nearly always falling short, and sometimes had the wrong sign.", "Doping only moves the Fermi level in the static crystal's bands, which is crude at 10²¹ per cm³. Phonon drag and polarons are left out, and whether the crystal can be so doped or so heated isn't calculated.", "The remaining notes are on the crystal's structure and ground state.", "The gap of a halide in r²SCAN is typically 25 to 35% too narrow, by our tests."], "caution": "Some of these results are doubtful; see the notes after them.", "structure": {"cell": {"a": 9.663, "b": 5.585, "c": 5.239, "beta": 90.28}, "sites": [["Ca", "2a", 0, 0, 0], ["B", "4i", 0.3304, 0, 0.3261], ["F", "4i", 0.1886, 0, 0.2557], ["F", "4i", 0.3454, 0, 0.5837], ["F", "8j", 0.1079, 0.295, 0.7844]], "relaxed_in": "r²SCAN", "starting_structure": "a guess, made by putting other elements into another crystal's structure, and relaxing or resizing it with learned potentials"}, "values": {"net_doping_per_cm3": [1e+18, 1e+19, 1e+20, 1e+21], "seebeck_coefficient_microvolt_per_K": {"300 K": [820, 621, 423, 227], "600 K": [881, 682, 484, 286], "900 K": [912, 714, 516, 317]}, "seebeck_coefficient_with_scattering_by_density_of_states_microvolt_per_K": {"300 K": [772, 573, 376, 184], "600 K": [856, 658, 460, 263], "900 K": [903, 705, 507, 309]}, "seebeck_coefficient_by_axis_microvolt_per_K": {"best conducting": {"300 K": [810, 611, 413, 216], "600 K": [868, 670, 471, 273], "900 K": [900, 702, 503, 304]}, "second": {"300 K": [832, 634, 436, 240], "600 K": [887, 688, 490, 292], "900 K": [915, 717, 518, 320]}, "third": {"300 K": [849, 651, 452, 257], "600 K": [918, 719, 521, 323], "900 K": [946, 747, 549, 350]}}, "conductivity_over_relaxation_time_1e18_per_ohm_m_s": {"300 K": [0.0017, 0.017, 0.16, 1.5], "600 K": [0.00092, 0.0092, 0.092, 0.88], "900 K": [0.00064, 0.0064, 0.064, 0.62]}, "conductivity_over_relaxation_time_by_axis_1e18_per_ohm_m_s": {"best conducting": {"300 K": [0.0032, 0.032, 0.32, 2.9], "600 K": [0.0017, 0.017, 0.16, 1.6], "900 K": [0.0011, 0.011, 0.11, 1.0]}, "second": {"300 K": [0.0011, 0.011, 0.11, 1.0], "600 K": [0.00066, 0.0066, 0.066, 0.64], "900 K": [0.00047, 0.0047, 0.047, 0.46]}, "third": {"300 K": [0.00062, 0.0062, 0.062, 0.59], "600 K": [0.00045, 0.0045, 0.045, 0.44], "900 K": [0.00037, 0.0037, 0.037, 0.37]}}, "fermi_level_below_the_valence_band_top_eV": {"300 K": [-0.2, -0.14, -0.08, -0.02], "600 K": [-0.45, -0.33, -0.21, -0.09], "900 K": [-0.72, -0.54, -0.36, -0.18]}, "conductivity_mass_in_electron_masses": {"300 K": [17, 17, 17, 19], "600 K": [31, 31, 31, 32], "900 K": [44, 44, 44, 46]}, "seebeck_mass_in_electron_masses": {"300 K": [12, 12, 12, 12], "600 K": [10, 10, 10, 9.8], "900 K": [8.5, 8.6, 8.5, 8.4]}, "highest_power_factor_over_relaxation_time_1e10_W_per_m_K2_s": {"300 K": 7.8, "600 K": 7.2, "900 K": 6.2}, "doping_at_that_power_factor_per_cm3": {"300 K": 1e+21, "600 K": 1e+21, "900 K": 1e+21}, "seebeck_coefficient_at_that_power_factor_microvolt_per_K": {"300 K": 227, "600 K": 286, "900 K": 317}, "gap_of_these_bands_eV": 8.85}, "ground_state": {"method": "r²SCAN", "program": "dft", "energy_above_hull_meV_per_atom": 37, "magnetic_order": "none"}, "notes_on_the_results": {"notes": ["The holes are so heavy that they may hop rather than move in bands, which the calculation assumes.", "The bands have a gap of 8.85 eV, against a gap of 8.85 eV without spin–orbit coupling.", "Within 0.3 eV of their top, the valence bands have maxima at the zone-boundary point k = (1, 0, 0) (one valley), at Γ (one valley, 0.06 eV lower), at the zone-boundary point k = (0.5, 0.5, −0.5) (one valley, 0.09 eV lower), at the zone-boundary point k = (0, 0, 0.5) (one valley, 0.16 eV lower) and further off at other points. Here k is in the reciprocal axes of the conventional cell. Valleys with a barrier of under 15 meV between them count as one.", "The highest power factor is sought among the dopings of 10¹⁷ to 10²¹ per cm³ that give the coefficient the carriers' own sign, and leave the Fermi level within 0.5 eV of the gap. At 300, 600 and 900 K it is still rising at one of those limits.", "The remaining notes are on the crystal's structure and ground state.", "The crystal's relaxation moved far from the starting structure.", "The crystal lies 37 meV per atom above another structure of this formula, in space group Pbca."]}, "run_times": {"this_property": ["r²SCAN+SOC single point with band energies, 3 runs (11 atoms, 64 k-points): from 6 s (bands at 5 k-points) to 13 s (bands at 78 k-points) on 16 vCPUs (Intel Xeon), summing to 30 s.", "BoltzTraP2, band interpolation and Boltzmann transport (11 atoms, 13 bands, 124 irreducible k-points): 9 s on 4 vCPUs (AMD EPYC).", "BoltzTraP2, band interpolation and search for valleys (11 atoms, 13 bands, 124 irreducible k-points): 4 s on 4 vCPUs (AMD EPYC).", "Together these used 8.9 vCPU-minutes."]}}